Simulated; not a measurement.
{"material": "amorphous SiO₂/largely crystalline HfO₂ with an oxide layer of 75% Be and 25% Y", "family": "dipole layers between amorphous silica and largely crystalline hafnia", "design": {"dopant": "Be", "codopant": "Y", "share": 25}, "added_cations_1e14_per_cm2": {"Be": 5.44, "Y": 1.81}, "method": "Learned potentials made this structure. NEP89 quenched the two films, and PET-MAD relaxed them, and then, with every mass set to 25 u, melted the middle of the stack at 5000 K, held it at 3200 K for 4.5 ps, cooled it to 1400 K in 9 ps and then to 100 K, and relaxed it. r²SCAN at 500 eV (PAW, Γ point, dipole correction) then relaxed it for up to 12 steps, towards 0.12 eV/Å. Atoms tagged 0 stayed where the potentials put them, and those tagged 2 moved as one body. The undoped stacks' and crystalline oxides' values were calculated beforehand in the DFT code, with the same PAW files. A threshold shift is the vacuum step of a blank, which is the same stack with a layer of HfO₂, less this stack's.", "check_against_measurements": "This method missed its check: for six elements, differences between mean shifts were 0.32 V off, where 0.25 was allowed and predicting no change gives 0.44. That supports a large change's direction, and not its size. The other quantities are unchecked. No measured shift was compared for Be. Measured with Y alone, in other stacks: −0.14 V for 0.1 nm of its oxide, and −0.22 V for 0.7 nm (Zheng et al., IEEE Transactions on Electron Devices, 2022).", "limits": "There is no silicon channel, gate metal or fixed charge, and the layer was put at the interface by hand. The potentials have no explicit long-range electrostatics. PET-MAD's energies favour large dipoles more than r²SCAN's do, so it probably exaggerates differences between layers. The slab's free faces can set its gap. The melt's height is fixed by an assumed volume for each oxide, which the added thickness mostly repeats.", "note": "This is one small glass. Its step scatters from glass to glass by 0.6 to 1.2 V, depending on the layer, so only the mean of many is a prediction. A state's shares are as the DFT code divides it among the atoms, and another division would give other shares.", "zero_of_the_shifts": "The blank only adds HfO₂ to HfO₂, which should shift nothing, yet its vacuum step lies 0.26 ± 0.05 V from that of the stack with no layer, for an unknown cause. So the zero of these shifts is unsure by about that much, and those from the blank were mostly more negative than the measured ones. This layer's mean shift is negative from the blank and positive from the stack with no layer, so the calculation doesn't show which way it moves a threshold.", "threshold_shift_of_all_cells_V": {"mean": -0.084, "standard_error": 0.073, "cells": 128, "mean_from_the_stack_with_no_layer": 0.18}, "r2SCAN": {"vacuum_step_hafnia_less_silica_eV": -2.21, "slab_gap_eV": 3.989, "highest_filled_state_shares": {"O": 0.95, "Si": 0.03, "Hf": 0.01, "Be": 0.02, "Y": 0.0}, "lowest_empty_state_shares": {"O": 0.4, "Si": 0.0, "Hf": 0.6, "Be": 0.0, "Y": 0.0}, "threshold_shift_V": 0.844, "largest_force_left_eV_per_angstrom": 0.199, "dopants": {"Be": {"effective_coordination_number": 3.26, "oxygen_bond_angstrom": 1.587, "share_of_its_oxygens_on_Si": 0.44, "share_of_its_oxygens_on_Hf": 0.56}, "Y": {"effective_coordination_number": 4.27, "oxygen_bond_angstrom": 2.216, "share_of_its_oxygens_on_Si": 0.25, "share_of_its_oxygens_on_Hf": 0.88}}, "Si_O_Si_bridges": 40, "oxygens_on_one_Si": 16, "O_O_bonds": 0}, "structure_from_the_learned_potentials": {"cell_angstrom": [10.5, 10.5, 28.0], "elements": "O O O O O Si Si O Si Si Si Si O O O O O O Si O O O Si O Si Si O Si Si O O O O O O Si O O O O Si O O O O Si Si Si O O O Si Si Si O O O O O O O Si O O O Si O O Si Si O O Hf O O O Hf Hf O O O O Hf O O Hf O O Hf O Hf O O O Hf O O O O O Hf Hf O O O O O O O Hf O O O O O O O Hf Hf Hf Hf O O O O O Hf O O Hf Hf O O Hf Hf O O Hf Hf O Hf Hf O O Be O O Y Be O Be O Be O O O O Y Be Be O", "tags": "00011101110100101100001110110011101000110001010010101100001001111000111112211211212111211122221112222112222221121112112221112222221211211211122111111111111111111", "positions_angstrom": [[0.65, 7.372, 8.635], [7.923, 1.244, 8.864], [8.606, 9.774, 5.851], [3.095, 2.592, 13.015], [3.333, 9.583, 10.118], [6.517, 6.867, 9.925], [7.054, 9.508, 6.293], [5.884, 8.398, 10.152], [8.012, 2.862, 9.235], [8.838, 4.358, 15.048], [3.577, 5.791, 7.226], [6.161, 4.637, 14.151], [9.646, 9.429, 8.158], [1.666, 3.479, 5.299], [9.246, 7.805, 10.336], [0.365, 2.667, 7.397], [9.89, 5.421, 11.522], [3.86, 3.485, 10.448], [6.63, 6.561, 7.029], [2.725, 1.775, 6.92], [2.504, 6.864, 6.626], [7.392, 6.573, 8.473], [1.613, 1.936, 12.732], [8.342, 9.304, 17.411], [4.494, 5.966, 11.769], [6.426, 0.661, 8.601], [5.514, 0.472, 9.906], [8.983, 6.781, 11.575], [10.016, 9.482, 6.59], [9.395, 3.806, 5.526], [9.268, 3.178, 10.219], [7.417, 6.455, 11.214], [6.176, 6.105, 14.852], [0.58, 0.2, 6.407], [4.614, 3.214, 17.5], [1.262, 1.297, 7.41], [8.175, 3.65, 7.839], [7.003, 2.709, 5.6], [6.6, 3.277, 9.822], [2.953, 5.594, 11.395], [0.353, 3.848, 6.25], [1.536, 0.612, 8.839], [5.041, 6.431, 7.317], [5.072, 4.73, 12.805], [3.737, 4.37, 6.48], [3.204, 2.93, 18.231], [5.783, 1.675, 5.909], [3.136, 2.977, 5.915], [9.965, 3.216, 15.308], [4.432, 2.27, 5.182], [0.478, 3.035, 12.279], [7.929, 3.869, 6.252], [2.749, 4.655, 10.061], [1.912, 10.394, 10.232], [6.676, 9.743, 7.866], [6.801, 7.912, 6.124], [5.627, 1.62, 7.543], [6.175, 0.134, 5.467], [4.603, 7.317, 12.542], [0.434, 5.36, 6.867], [0.163, 8.031, 6.174], [10.293, 8.522, 9.368], [0.729, 9.32, 10.412], [5.22, 5.935, 10.284], [4.904, 9.946, 12.196], [0.928, 6.899, 7.08], [2.892, 5.455, 8.657], [7.207, 5.324, 6.142], [4.882, 9.627, 10.594], [10.433, 3.951, 11.036], [1.226, 4.128, 10.062], [5.92, 0.725, 16.64], [0.004, 2.472, 17.08], [1.504, 0.186, 20.805], [10.248, 8.291, 22.815], [6.688, 6.393, 19.187], [6.552, 7.471, 16.646], [3.252, 1.602, 21.289], [3.208, 4.148, 19.292], [1.877, 3.382, 17.419], [6.753, 0.233, 22.76], [10.332, 9.471, 18.925], [10.25, 6.851, 21.292], [5.673, 8.695, 18.165], [0.984, 6.113, 16.895], [8.374, 5.222, 18.605], [5.0, 7.966, 21.002], [1.269, 0.873, 16.715], [1.701, 10.314, 18.561], [10.276, 7.96, 15.519], [5.001, 9.439, 22.39], [8.512, 5.437, 20.806], [3.251, 0.233, 22.762], [8.498, 7.963, 21.004], [4.942, 1.09, 13.396], [3.655, 0.55, 14.876], [6.745, 3.919, 18.593], [6.747, 8.292, 22.818], [5.0, 2.717, 20.998], [6.752, 5.482, 22.761], [5.001, 4.188, 22.389], [1.362, 5.23, 18.638], [3.35, 9.304, 19.364], [10.254, 5.482, 22.765], [3.251, 5.484, 22.763], [3.252, 8.293, 22.816], [8.512, 0.186, 20.806], [1.503, 5.436, 20.806], [10.253, 0.231, 22.763], [10.125, 7.962, 17.571], [7.729, 8.232, 15.088], [8.501, 2.714, 21.003], [3.128, 6.592, 19.084], [10.354, 1.465, 19.023], [3.655, 10.135, 17.196], [1.5, 7.964, 21.005], [8.542, 1.545, 17.025], [3.621, 8.046, 17.732], [3.249, 6.853, 21.291], [6.748, 6.853, 21.292], [1.501, 9.438, 22.391], [3.215, 1.49, 19.009], [4.863, 6.355, 17.19], [6.61, 0.191, 13.978], [5.006, 0.19, 20.805], [10.253, 3.041, 22.813], [8.501, 9.437, 22.391], [6.749, 3.043, 22.814], [1.504, 2.714, 21.002], [1.503, 4.187, 22.39], [8.69, 0.281, 18.732], [3.253, 3.042, 22.815], [8.416, 6.701, 17.277], [5.057, 5.138, 18.77], [6.75, 1.604, 21.29], [10.26, 6.567, 19.16], [5.152, 8.712, 15.616], [8.504, 4.188, 22.39], [5.05, 10.489, 18.667], [10.103, 4.082, 18.384], [6.521, 2.705, 16.878], [10.252, 1.601, 21.289], [5.002, 5.438, 20.804], [5.37, 2.346, 11.97], [2.086, 0.789, 15.23], [8.953, 7.56, 12.965], [1.897, 0.914, 11.47], [8.002, 10.388, 15.519], [5.366, 2.865, 10.493], [7.752, 4.264, 13.817], [9.079, 7.434, 14.514], [1.179, 1.151, 14.062], [0.244, 6.461, 15.604], [9.596, 5.774, 14.851], [6.779, 1.107, 19.138], [1.657, 8.553, 17.495], [7.944, 4.219, 16.452], [6.083, 8.344, 13.575], [4.582, 10.257, 15.934], [4.114, 3.317, 12.116], [5.755, 3.266, 15.012]]}, "structure_after_r2SCAN": {"cell_angstrom": [10.5, 10.5, 28.0], "elements": "O O O O O Si Si O Si Si Si Si O O O O O O Si O O O Si O Si Si O Si Si O O O O O O Si O O O O Si O O O O Si Si Si O O O Si Si Si O O O O O O O Si O O O Si O O Si Si O O Hf O O O Hf Hf O O O O Hf O O Hf O O Hf O Hf O O O Hf O O O O O Hf Hf O O O O O O O Hf O O O O O O O Hf Hf Hf Hf O O O O O Hf O O Hf Hf O O Hf Hf O O Hf Hf O Hf Hf O O Be O O Y Be O Be O Be O O O O Y Be Be O", "tags": "00011101110100101100001110110011101000110001010010101100001001111000111112211211212111211122221112222112222221121112112221112222221211211211122111111111111111111", "positions_angstrom": [[0.65, 7.372, 8.635], [7.923, 1.244, 8.864], [8.606, 9.774, 5.851], [2.954, 2.688, 13.014], [3.335, 9.586, 10.156], [6.499, 6.884, 9.916], [7.054, 9.508, 6.293], [5.881, 8.418, 10.197], [7.968, 2.859, 9.223], [8.734, 4.244, 14.807], [3.577, 5.791, 7.226], [6.073, 4.496, 13.968], [9.646, 9.429, 8.158], [1.666, 3.479, 5.299], [9.181, 7.818, 10.226], [0.365, 2.667, 7.397], [9.882, 5.436, 11.398], [3.805, 3.418, 10.388], [6.63, 6.561, 7.029], [2.725, 1.775, 6.92], [2.504, 6.864, 6.626], [7.392, 6.573, 8.473], [1.546, 1.958, 12.658], [8.252, 9.164, 17.015], [4.406, 5.929, 11.684], [6.426, 0.661, 8.601], [5.496, 0.498, 9.892], [8.986, 6.794, 11.462], [10.016, 9.482, 6.59], [9.395, 3.806, 5.526], [9.206, 3.165, 10.213], [7.395, 6.471, 11.215], [6.102, 5.899, 14.759], [0.58, 0.2, 6.407], [4.509, 3.168, 17.199], [1.262, 1.297, 7.41], [8.175, 3.65, 7.839], [7.003, 2.709, 5.6], [6.545, 3.237, 9.813], [2.877, 5.533, 11.323], [0.353, 3.848, 6.25], [1.536, 0.612, 8.839], [5.041, 6.431, 7.317], [4.986, 4.663, 12.674], [3.737, 4.37, 6.48], [3.087, 2.825, 17.881], [5.783, 1.675, 5.909], [3.136, 2.977, 5.915], [9.886, 3.134, 15.026], [4.432, 2.27, 5.182], [0.398, 3.048, 12.222], [7.929, 3.869, 6.252], [2.699, 4.586, 10.002], [1.909, 10.391, 10.227], [6.676, 9.743, 7.866], [6.801, 7.912, 6.124], [5.627, 1.62, 7.543], [6.175, 0.134, 5.467], [4.452, 7.269, 12.478], [0.434, 5.36, 6.867], [0.163, 8.031, 6.174], [10.299, 8.531, 9.348], [0.726, 9.311, 10.413], [5.198, 5.948, 10.24], [4.988, 10.007, 12.209], [0.928, 6.899, 7.08], [2.892, 5.455, 8.657], [7.207, 5.324, 6.142], [4.885, 9.669, 10.621], [10.395, 3.944, 10.96], [1.18, 4.059, 9.971], [5.49, 0.689, 16.453], [-0.131, 2.354, 16.784], [1.34, 0.075, 20.463], [10.084, 8.181, 22.473], [6.543, 6.28, 18.819], [6.437, 7.38, 16.43], [3.087, 1.492, 20.947], [3.048, 4.015, 18.975], [1.754, 3.249, 17.067], [6.588, 0.122, 22.418], [10.143, 9.332, 18.653], [10.085, 6.74, 20.95], [5.532, 8.614, 17.91], [0.859, 5.999, 16.572], [8.238, 5.061, 18.282], [4.836, 7.855, 20.66], [1.09, 0.708, 16.446], [1.536, 10.159, 18.27], [10.128, 7.922, 15.254], [4.836, 9.328, 22.048], [8.347, 5.327, 20.464], [3.086, 0.123, 22.42], [8.333, 7.853, 20.662], [5.119, 1.184, 13.536], [3.543, 0.452, 14.622], [6.618, 3.776, 18.341], [6.582, 8.181, 22.476], [4.836, 2.606, 20.656], [6.588, 5.371, 22.419], [4.836, 4.078, 22.047], [1.242, 5.103, 18.309], [3.181, 9.183, 19.074], [10.089, 5.372, 22.423], [3.086, 5.373, 22.421], [3.087, 8.183, 22.474], [8.347, 0.075, 20.464], [1.339, 5.325, 20.464], [10.088, 0.121, 22.421], [9.98, 7.813, 17.323], [7.599, 8.036, 14.809], [8.337, 2.604, 20.661], [2.965, 6.466, 18.773], [10.147, 1.337, 18.699], [3.388, 9.957, 16.903], [1.336, 7.853, 20.663], [8.434, 1.318, 16.616], [3.463, 7.922, 17.416], [3.085, 6.743, 20.949], [6.584, 6.742, 20.95], [1.337, 9.328, 22.049], [3.07, 1.386, 18.663], [4.706, 6.271, 16.911], [6.804, 0.157, 14.002], [4.841, 0.079, 20.463], [10.088, 2.931, 22.471], [8.337, 9.327, 22.049], [6.585, 2.932, 22.472], [1.339, 2.604, 20.66], [1.339, 4.077, 22.048], [8.522, 0.13, 18.361], [3.089, 2.931, 22.473], [8.301, 6.556, 16.986], [4.91, 5.01, 18.434], [6.586, 1.494, 20.948], [10.126, 6.417, 18.852], [4.978, 8.6, 15.406], [8.34, 4.077, 22.048], [4.845, 10.39, 18.344], [9.989, 3.945, 18.093], [6.462, 2.451, 16.708], [10.088, 1.49, 20.947], [4.838, 5.328, 20.462], [5.266, 2.269, 11.947], [1.988, 0.662, 15.006], [9.083, 7.626, 12.812], [1.887, 0.961, 11.407], [8.58, 10.016, 14.965], [5.307, 2.792, 10.467], [7.649, 4.132, 13.585], [8.938, 7.256, 14.289], [1.028, 1.072, 13.904], [0.14, 6.402, 15.301], [9.454, 5.687, 14.612], [6.636, 1.049, 18.743], [1.473, 8.392, 17.242], [7.859, 4.034, 16.218], [5.92, 8.365, 13.423], [4.371, 10.131, 15.708], [4.003, 3.244, 12.059], [5.689, 3.026, 14.731]]}, "run_times": ["melt and quench of 2 cells with the learned potential PET-MAD, 64 runs (161 atoms): 2,073 to 7,025 s each on 4 vCPUs (AMD EPYC, Intel Xeon).", "r²SCAN relaxation, 128 runs (161 atoms): 112 to 794 s each on 16 vCPUs (AMD EPYC, Intel Xeon).", "HSE06 single point, 4 runs (161 atoms): 350 to 705 s each on 16 vCPUs (AMD EPYC, Intel Xeon)."]}